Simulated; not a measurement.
{"formula": "BiMnVO5", "space_group": "P-1", "property": "vacancy", "of": {"defect": "O vacancy", "site": ["O", "2i", 0.2636, 0.9994, 0.0506], "charge": 0}, "method": {"name": "r²SCAN+U (U = 1.7 eV on Mn and 1 eV on V) supercell, relaxed in a fixed cell", "program": "dft", "known_error": ""}, "notes": ["It is in an antiferromagnetic supercell of 96 atoms that repeats every 10.7 Å.", "With a U, the energy of elemental O has a shift that is fitted to measured formation enthalpies.", "In the compound the chemical potential of O is at most its element's, and wherever it is lower, the vacancy costs less by as much.", "Only the neutral defect was calculated, though in a crystal with a gap a charged one may cost less.", "An element's sites are numbered in the order in which the structure lists them.", "The values leave out spin–orbit coupling.", "The remaining notes are on the crystal's structure and ground state.", "In our tests on oxides, the gap in r²SCAN with a U missed measured ones by 0.5 eV on average, and was about as often too wide as too narrow.", "r²SCAN+U can choose the wrong magnetic order, or give one to a crystal that really has none."], "caution": "Some of these results are doubtful; see the notes after them.", "values": {"formation_energy_with_its_atom_put_in_its_element_eV": 4.0, "element_as": "O₂'s fitted energy", "change_of_net_moment_muB": 0.0}, "structure": {"cell": {"a": 5.371, "b": 6.926, "c": 7.005, "alpha": 109.93, "beta": 107.81, "gamma": 96.54}, "sites": [["Bi", "2i", 0.0987, 0.2582, 0.0351], ["Mn", "2i", 0.3275, 0.868, 0.7252], ["V", "2i", 0.341, 0.3195, 0.6152], ["O", "2i", 0.0916, 0.2828, 0.3714], ["O", "2i", 0.2229, 0.1602, 0.7293], ["O", "2i", 0.2636, 0.9994, 0.0506], ["O", "2i", 0.3818, 0.7438, 0.4253], ["O", "2i", 0.4311, 0.5851, 0.7892]], "relaxed_in": "r²SCAN+U (U = 1.7 eV on Mn and 1 eV on V)", "starting_structure": "a calculated one from the Materials Project"}, "ground_state": {"method": "r²SCAN+U", "program": "dft", "energy_above_hull_meV_per_atom": 0, "magnetic_order": "antiferromagnetic"}, "notes_on_the_results": {"notes": ["Those differ slightly, which adds to the error of any difference between the runs, and can by itself fail a check.", "Of the sites that DFT relaxed, the cheapest is O3.", "Relaxing moves the nearest atoms: 2 Bi by 0.10 to 0.20 Å inwards; 2 Mn by 0.12 Å outwards on average.", "The crystal's gap in r²SCAN+U is 2.14 eV, and the vacancy leaves 2.0 electrons in it, about 0.5 eV above the valence band.", "Taken as a simple anion's, the vacancy frees two electrons. A U can hold them on single atoms, so relaxations were started with them on chosen atoms, and with none chosen. In the lowest, no single atom with a U takes up much of them. Every start ended in that state. Other placements may be lower.", "A learned potential (PET-OMat) gave DFT its first guesses. It also pushed the atoms around this vacancy to look for other minima, and the lowest that it reached in that way led DFT to the same energy as another starting structure. Also relaxed: O1, 0.94 eV higher (its largest move is Bi's 0.62 Å and its shortest new contact is Bi–V at 3.11 Å); O4, 0.97 eV higher (its largest move is V's 0.37 Å and its highest filled level lies about 0.7 eV above the valence band); O5, 0.98 eV higher (its largest move is Bi's 0.28 Å and its highest filled level lies about 0.6 eV above the valence band); O2, 0.98 eV higher."]}, "run_times": {"this_property": ["The learned potential PET-OMat, relaxations of a supercell with a vacancy (95 atoms, 5 defect positions): 5.1 min on 16 vCPUs (AMD EPYC).", "r²SCAN+U single point, 9 runs (spin-polarised): from 18 s (32 atoms, 24 k-points) to 4.2 min (95 atoms, 18 k-points) on 16 vCPUs, summing to 20 min.", "r²SCAN+U relaxation in a fixed cell, 21 runs (8 k-points, spin-polarised): from 2.5 min (96 atoms, 5 steps) to 16 min (95 atoms, 17 steps) on 16 vCPUs, summing to 2.3 h.", "r²SCAN+U relaxation in a fixed cell (95 atoms, 8 k-points, spin-polarised, 6 steps): 20 min on 16 vCPUs (AMD EPYC).", "Together these used 49 vCPU-hours.", "Its runs, timed or not, include those on the perfect crystal, but not any shared ones behind its element's energy."]}}